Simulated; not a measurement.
{"formula": "K7(P6O18)(NO3)·H2O", "space_group": "P1", "property": "surface energy and band edges", "of": {"face": "(0 1 0)", "terminations": ["O, with NH at 0.67 Å beneath it as cut", "KO, with P at 1.38 Å beneath it as cut"]}, "method": {"name": "r²SCAN on a slab", "program": "dft"}, "notes": ["The cut isn't flat, but goes round some atoms.", "The cut breaks 16.4 K–O (2.73 to 2.87 Å) bonds per nm², for the two new faces together.", "The slab's two sides differ, so its energy and stress are their means, and any pair of numbers is in the order of the terminations.", "The slab is bare and stoichiometric. A learned potential (PET-OMat) chose its cut.", "The remaining notes are on the crystal's structure and ground state.", "The gap in r²SCAN is typically 20 to 30% too narrow, by our tests."], "caution": "Some of these results are doubtful; see the notes after them.", "values": {"mean_surface_energy_J_per_m2": null, "ionisation_energy_eV": null, "electron_affinity_eV": null}, "structure": {"cell": {"a": 6.528, "b": 9.693, "c": 9.736, "alpha": 75.78, "beta": 73.18, "gamma": 73.64}, "sites": [["K", "1a", 0, 0, 0], ["K", "1a", 0.0392, 0.605, 0.3833], ["K", "1a", 0.5325, 0.2915, 0.2764], ["K", "1a", 0.5677, 0.9016, 0.6722], ["K", "1a", 0.6001, 0.7415, 0.1142], ["K", "1a", 0.7806, 0.4559, 0.8372], ["K", "1a", 0.9422, 0.1798, 0.5723], ["P", "1a", 0.1019, 0.3104, 0.1317], ["P", "1a", 0.1059, 0.754, 0.744], ["P", "1a", 0.2102, 0.5918, 0.0165], ["P", "1a", 0.349, 0.3139, 0.651], ["P", "1a", 0.4636, 0.1523, 0.9228], ["P", "1a", 0.4681, 0.5939, 0.5358], ["N", "1a", 0.1107, 0.9456, 0.3624], ["H", "1a", 0.5111, 0.9724, 0.2898], ["H", "1a", 0.7475, 0.9447, 0.3117], ["O", "1a", 0.0385, 0.7038, 0.0924], ["O", "1a", 0.0936, 0.3362, 0.2779], ["O", "1a", 0.0982, 0.4627, 0.0163], ["O", "1a", 0.1258, 0.9073, 0.723], ["O", "1a", 0.134, 0.3806, 0.6115], ["O", "1a", 0.1745, 0.8724, 0.2633], ["O", "1a", 0.2235, 0.6891, 0.5945], ["O", "1a", 0.2382, 1.0031, 0.3915], ["O", "1a", 0.2734, 0.6533, 0.8442], ["O", "1a", 0.2939, 0.2504, 0.8229], ["O", "1a", 0.3473, 0.2165, 0.0721], ["O", "1a", 0.4222, 0.5304, 0.0616], ["O", "1a", 0.4473, 0.998, 0.9448], ["O", "1a", 0.4712, 0.439, 0.648], ["O", "1a", 0.4774, 0.5711, 0.3882], ["O", "1a", 0.5105, 0.2001, 0.5711], ["O", "1a", 0.6358, 0.6553, 0.5612], ["O", "1a", 0.6656, 0.9614, 0.2379], ["O", "1a", 0.6817, 0.1904, 0.8639], ["O", "1a", 0.8861, 0.7182, 0.8002], ["O", "1a", 0.9134, 0.9631, 0.435], ["O", "1a", 0.9356, 0.2458, 0.1094]], "relaxed_in": "r²SCAN", "starting_structure": "a measured one from the Crystallography Open Database", "slab": {"atoms": 114, "thickness_A": 27.5, "surface_cell": {"a": 6.53, "b": 9.74, "gamma": 106.8}}}, "ground_state": {"method": "r²SCAN", "program": "dft", "energy_above_hull_meV_per_atom": 12, "magnetic_order": "none"}, "notes_on_the_results": {"notes": ["As cut, the slab has an electric field inside, from a polar cut or from charge that passes between its sides, and it wasn't relaxed. Another termination of this face needn't have one. Such a field tilts a slab's levels, and makes its energy depend on its thickness. So its figures are unreliable, and none is given as a value."], "on_the_method": {"known_error": "None applies, since it gives no value."}}, "run_times": {"this_property": ["The learned potential PET-OMat, first guess at the structure, which DFT may not use (38 atoms): 15 s on 4 vCPUs (Intel Xeon).", "The learned potential PET-OMat, screening and relaxations of candidate slabs, 7 runs: from 2.6 min (at most 128 atoms, 1 face) to 13 min (at most 128 atoms, 12 faces) on 16 vCPUs (Intel Xeon), summing to 34 min.", "r²SCAN single point, 23 runs: from 10 s (38 atoms, 20 k-points) to 9.8 min (114 atoms, 36 k-points, cell with vacuum) on 16 vCPUs, summing to 56 min.", "r²SCAN single point with band energies (38 atoms, 18 k-points, bands at 1 k-point): 16 s on 16 vCPUs (Intel Xeon).", "r²SCAN single point with band energies (38 atoms, 12 k-points, bands at 1 k-point): 20 s on 4 vCPUs (AMD EPYC).", "HSE06 single point with band energies (38 atoms, 12 k-points, bands at 2 k-points): 35 s on 16 vCPUs (AMD EPYC).", "Together these used 24 vCPU-hours.", "These runs were for 8 cuts of its faces together."]}}